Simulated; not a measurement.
{"formula": "BiSbTe3", "space_group": "P2/m", "property": "point defect", "of": {"defect": "interstitial Te"}, "method": {"name": "DD-RSH-CAM supercell at one k-point, with the atoms relaxed from where r²SCAN+rVV10 left them after a search in PBEsol, and corrected for its size, with r²SCAN+rVV10's changes of energy in a larger supercell of 100 atoms", "program": "VASP 6.6.1, with our DFT code for the band gap and the permittivities, and pydefect 0.10.1 for the correction", "known_error": "This sort of defect wasn't checked systematically, but donors' levels deeper than 0.1 eV were 0.4 eV from measured ones on average, and anion vacancies' 0.2 eV; those tests had no larger supercell and no relaxation in the hybrid."}, "notes": ["Those differ slightly, which adds to the error of any difference between the runs, and can by itself fail a check.", "Each charge's spin was chosen in PBEsol, at a k-point that splits degenerate levels, so a higher one may be the true one. Only its likeliest places were calculated, so a lower one may have been missed. Only the nearest neighbours are listed, so longer bonds may be left out.", "The remaining notes are on the crystal's structure and ground state.", "The ground state's two gaps alone don't show whether spin–orbit coupling has inverted the bands.", "Without spin–orbit coupling, the gap in r²SCAN+rVV10 of a compound of Pb, Bi or Po can be far wider than the real one, as it is in PbTe and Bi₂Te₃.", "With spin–orbit coupling a gap in r²SCAN+rVV10 is usually too narrow, unless the bands are inverted, so it needn't be nearer the real one than the gap without."], "caution": "Some of these results are doubtful; see the notes after them.", "values": {"host_band_gap_eV": 0.49, "stable_charges": [4, 0], "transition_levels": [{"charges": "+4/0", "above_valence_band_eV": 0.05, "below_conduction_band_eV": 0.45}]}, "structure": {"cell": {"a": 7.521, "b": 4.338, "c": 10.715, "beta": 103.49}, "sites": [["Bi", "2m", 0.3964, 0, 0.1946], ["Sb", "2n", 0.1015, 0.5, 0.8087], ["Te", "1a", 0, 0, 0], ["Te", "1e", 0.5, 0.5, 0], ["Te", "2m", 0.207, 0, 0.6467], ["Te", "2n", 0.2762, 0.5, 0.3593]], "relaxed_in": "r²SCAN+rVV10", "starting_structure": "an ordered model of a disordered alloy, made by putting other elements into a structure from the Materials Project or the Crystallography Open Database and relaxing it with the learned potential PET-OMat"}, "ground_state": {"method": "r²SCAN+rVV10", "program": "our DFT code", "energy_above_hull_meV_per_atom": 0, "magnetic_order": "none"}, "notes_on_the_results": {"notes": ["Charges from +4 to −2 were calculated, in a supercell of 50 atoms whose images lie 11.5 Å apart. There, at one mean-value k-point, away from Γ, VASP relaxed 53 defect structures with PBEsol, and then, with r²SCAN+rVV10, the best at each charge that the defect held. A relaxation stops, often at its first step in the second functional, once it is predicted to gain under 4 meV more in the first or 8 meV in the second, and that gain is counted. One that runs out of steps may have up to 50 meV left. The size correction (after Kumagai and Oba) uses a static permittivity of 23 to 154 by axis, from our DFT code's perturbation theory with r²SCAN. That functional gives this crystal a direct gap of only 0.49 eV, so the permittivity is a rough one, from a coarse k-mesh that avoids the points of high symmetry.", "VASP then relaxed the perfect cell and seven of the defect's structures in DD-RSH-CAM, on the same lattice but without dispersion forces. The perfect cell's atoms moved by up to 0.06 Å, which gained 0.08 eV, and the defect's structures were given the same moves beforehand. The valence-band top is the perfect cell's highest level, moved by r²SCAN's step from its k-point to the true top. The gap of 0.49 eV is DD-RSH-CAM's by our DFT code on r²SCAN's structure, plus the 0.01 eV by which relaxing widened it at the cell's k-point. These values leave out spin–orbit coupling, which narrows the ground state's gap by 0.37 eV. DD-RSH-CAM's share of exact exchange falls from 100% at short range to 3% at long range, which is the inverse of the crystal's electronic permittivity, and is half way between at 0.4 Å.", "With r²SCAN+rVV10, VASP also relaxed the states that are stable or nearly so in a larger supercell, of 100 atoms whose images lie 15.1 Å apart, and corrected them likewise. That changed their energies by +0.29 eV at +4, +0.19 eV at +3, +0.48 eV at +2, +0.14 eV at +1, +0.09 eV at 0 and +0.15 eV at −2. DD-RSH-CAM wasn't run in that cell, and its energies at those charges are given the same changes.", "As the Fermi level rises through the gap, the defect's charge goes from +4 to 0. (+4/0) lies 0.05 eV above the valence-band top and 0.45 eV below the conduction-band bottom. It takes more than one electron at once (negative U), and there the charge +3 lies 0.18 eV higher, +2 lies 0.49 eV higher and +1 lies 0.10 eV higher. No negative state was found to be stable in the gap (though the crossing (0/−2) lies only 0.21 eV inside the conduction band).", "Counting from the valence-band top, the study from r²SCAN+rVV10's energies, in HSE06's gap of 0.6 eV, has (+4/0) at 0.08 eV. That puts (+4/0) 0.55 eV below HSE06's conduction-band bottom.", "At a charge of 0, it has 3 Te at 2.77 to 3.23 Å and 1 Sb at 2.81 Å, and one Te atom has moved 1.3 Å away from it. At a charge of +4, it has 6 Te at 2.99 to 3.06 Å and 2 Bi at 3.60 Å.", "At a charge of −2 it can rearrange, but the best such structure that was found misses being stable by 0.43 eV where it comes nearest: it has 2 Bi at 2.90 to 3.23 Å, 1 Sb at 2.97 Å and 2 Te at 3.17 to 3.24 Å, and one Bi atom has moved 2.4 Å away from it.", "The defect's own relaxation in DD-RSH-CAM gained 0.04 eV at +4, 0.05 eV at +3, 0.02 eV at +2, 0.02 eV at +1, 0.04 eV at 0, 0.05 eV at −1 and 0.05 eV at −2.", "The following capture's numbers are only for information, and aren't settled, since one of its two states isn't counted as stable. At a charge of +4 the defect can capture an electron from the conduction-band bottom, which frees 0.26 eV. The atoms then move, by 3.1 amu^½ Å in mass-weighted distance, and give 0.08 eV to phonons, so the emission peaks at 0.19 eV. By the forces that set off that motion, the phonons' mean energy is 9 meV, and so the Huang–Rhys factor is 8.4. That makes the band 0.06 eV wide at half its height in the cold, and 0.15 eV at 300 K. The two states' parabolas cross 0.11 eV up, which is the classical barrier to capture without light. Any error in DD-RSH-CAM's gap passes into these energies. This capture is at the level (+4/+3), 0.23 eV above the valence-band top and 0.26 eV below the conduction-band bottom. That isn't among the levels above, since the state at a charge of +3 misses being stable by 0.18 eV where it comes nearest. In that state, with one unpaired electron, it has 6 Te at 2.99 to 3.16 Å and 2 Bi at 3.57 Å.", "That near the valence-band top, and at so high a charge, (+4/0) may not lie in the gap at all, given the error of the correction for the cell's size. Not every starting structure settled in the search for a distortion that traps a hole at a charge of −2, so a lower state at a charge of −1 may have been missed."]}, "run_times": {"this_property": ["Our DFT code, r²SCAN DFPT permittivity and Born charges with their ground state (10 atoms, 120 k-points, further k-points of its own for the field's response): 3.1 min on 16 vCPUs (AMD EPYC).", "Our DFT code, RPA@r²SCAN dielectric matrix at one q-point with its ground state (10 atoms, 2 k-points, 1,418 empty bands, 150 eV screening cutoff): 35 s on 16 vCPUs (AMD EPYC).", "Our DFT code, DD-RSH-CAM single point (10 atoms, 50 k-points): 3.5 min on 16 vCPUs (AMD EPYC).", "Our DFT code, DD-RSH-CAM's screened stand-in single point with band energies (10 atoms, 50 k-points, bands at 8 k-points): 4.7 min on 16 vCPUs (AMD EPYC).", "Our DFT code, r²SCAN single point, 2 runs (10 atoms): 9 s (30 k-points) and 19 s (120 k-points) on 4 vCPUs (AMD EPYC).", "Our DFT code, r²SCAN single point with band energies (10 atoms, 72 k-points, bands at 124 k-points): 15 s on 16 vCPUs (AMD EPYC).", "Our DFT code, r²SCAN single point with band energies, 3 runs (10 atoms): from 14 s (70 k-points, bands at 4 k-points) to 20 s (72 k-points, bands at 33 k-points) on 4 vCPUs (AMD EPYC), summing to 49 s.", "Our DFT code, HSE06 single point with band energies (10 atoms, 50 k-points, bands at 7 k-points): 4.8 min on 16 vCPUs (AMD EPYC).", "Our DFT code, r²SCAN DFPT permittivity and Born charges with their ground state (10 atoms, 30 k-points): 2.0 min on 16 vCPUs (AMD EPYC).", "Our DFT code, r²SCAN DFPT Γ-point phonons with their ground state (10 atoms, 30 k-points): 6.3 min on 16 vCPUs (AMD EPYC).", "pydefect, finite-size charge corrections, 60 runs: 2 to 4 s each on 4 vCPUs, summing to 2.9 min.", "Its runs, timed or not, include those on the perfect crystal, and the semilocal search for the defect's structures."]}}